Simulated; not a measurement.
{"formula": "Sc8ZrN6", "space_group": "R-3", "property": "plasma frequency and Fermi velocity", "method": {"name": "r²SCAN", "program": "The DFT code and BoltzTraP2 26.3.1", "known_error": "In our tests on 28 metals, its plasma frequencies missed the measured ones by 13% in the median and were mostly too high, most of all in the magnets Fe and FeSn, at 1.7 and 2.6 times the measured."}, "notes": ["BoltzTraP2 interpolated the bands from 220 irreducible k-points. The sums over the Fermi surface are at 300 K, without spin–orbit coupling. The plasma frequency is Drude's, unscreened. All electrons are taken to have one mean free path λ, which isn't calculated. Correlations that make electrons heavier are left out."], "structure": {"cell": {"a": 5.575, "c": 23.778}, "sites": [["Sc", "6c", 0, 0, 0.3334], ["Sc", "18f", 0.0003, 0.3359, 0.8953], ["Zr", "3a", 0, 0, 0], ["N", "18f", 0.0001, 0.3338, 0.0566]], "relaxed_in": "r²SCAN", "starting_structure": "a calculated one from the Alexandria database"}, "values": {"plasma_frequency_eV": 3.15, "rms_fermi_velocity_1e5_m_per_s": 4.07, "resistivity_times_mean_free_path_1e-16_ohm_m2": 21.1, "lowest_plasma_frequency_eV": 1.46, "highest_plasma_frequency_eV": 3.72, "resistivity_times_mean_free_path_along_best_axis_1e-16_ohm_m2": 15.5, "resistivity_times_mean_free_path_along_worst_axis_1e-16_ohm_m2": 79.9}, "ground_state": {"method": "r²SCAN", "program": "dft", "energy_above_hull_meV_per_atom": 30, "magnetic_order": "none"}, "notes_on_the_results": {"notes": ["The plasma frequency is 3.72 eV in the ab plane and 1.46 along c, with a root mean square of 3.15. On their own k-mesh, these sums have 0.33 states per eV and atom at the Fermi level.", "The resistivity times λ is 15.5 × 10⁻¹⁶ Ω m² in the ab plane and 79.9 along c, with a harmonic mean of 21.1."]}, "run_times": {"this_property": ["r²SCAN single point with band energies, 3 runs (15 atoms, 196 k-points): from 9 s (bands at 68 k-points) to 17 s (bands at 320 k-points) on 16 vCPUs (AMD EPYC), summing to 42 s.", "BoltzTraP2, band interpolation and Boltzmann transport, 2 runs (15 atoms, 5 bands): 4 s (68 irreducible k-points) and 6 s (220 irreducible k-points) on 4 vCPUs (AMD EPYC).", "Together these used 12 vCPU-minutes."]}}